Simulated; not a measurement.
{"formula": "KCoMnCl6", "space_group": "P1", "property": "relaxed structure and formation energy", "method": {"name": "r²SCAN+U+rVV10 (U = 2.3 eV on Co and 1.7 eV on Mn)", "program": "dft", "known_error": "On oxides and halides with a U in our tests, it missed measured formation enthalpies by 0.03 eV per atom and volumes by 2% on average. Its competing phases and elements may have used any of our builds. Put on one zero, their energies agreed within 0.13 meV per atom in nine of ten, but about one magnetic run in fifty ended in another state."}, "notes": ["A learned potential took the relaxation's first steps, and DFT finished it. No distortion of lower symmetry was looked for, except any that an order of spins or orbitals brings, so the crystal may be unstable against one.", "The hull is built from a list of measured and predicted phases of these elements, in the same method. Most of those were relaxed by a learned potential and then loosely by DFT, which in a few left the potential's cell as it was.", "The energies of the metals with a U, and of O₂, F₂ and Cl₂, each have a shift that is fitted to measured formation enthalpies.", "A label such as Cl1 counts that element's sites, in the structure's order.", "The formation energy is relative to bcc K, Co's fitted energy, Mn's fitted energy and Cl₂'s fitted energy.", "Our list of phases has no other structure of this formula, so none was compared.", "Its gap is called direct or indirect in the zone of the magnetic cell, which is twice as large as the crystal's primitive cell and folds its bands.", "In our tests on five chlorides and bromides, the gap in r²SCAN with a U was up to 1.5 eV too narrow.", "r²SCAN+U+rVV10 can choose the wrong magnetic order, or give one to a crystal that really has none."], "caution": "Some of these results are doubtful; see the notes after them.", "values": {"formation_energy_eV_per_atom": -1.403, "energy_above_hull_meV_per_atom": 42, "band_gap_eV": 0.73, "gap_is_direct": true, "least_direct_gap_eV": 0.73, "density_g_per_cm3": 2.62, "volume_Å3_per_atom": 25.79, "magnetic_order": "antiferromagnetic", "kind_of_order_is_decided_in_this_method": true, "net_moment_μB_per_formula_unit": 0.0, "dimensions_of_bonding": 3, "is_polar": true, "nearest_neighbours_Å": {"Mn–Cl": 2.31, "Co–Cl": 2.36, "K–Cl": 3.06}, "neighbours": {"K": "6 Cl at 3.06 to 3.10 Å [KCl₆ octahedron, angles 79 to 104°]", "Co": "6 Cl at 2.36 to 2.53 Å [CoCl₆ octahedron, angles 78 to 105°]", "Mn": "6 Cl at 2.31 to 2.59 Å [MnCl₆ octahedron, uneven bonds, angles 83 to 98°]", "Cl1, Cl2, Cl3, Cl4 and Cl5": "1 Co at 2.36 to 2.50 Å, 1 Mn at 2.32 to 2.59 Å (Co–Cl–Mn 93 to 99°) and 1 K at 3.06 to 3.10 Å", "Cl6": "1 Mn at 2.31 Å, 1 Co at 2.53 Å (Mn–Cl–Co 98°) and 1 K at 3.09 Å"}, "shortest_distances_of_other_pairs_Å": {"Co–Mn": 3.6}, "lowest_mixture_of_other_formulas": [{"formula": "K2MnCl6", "space_group": "Fm-3m", "share_of_atoms": 0.5, "formation_energy_eV_per_atom": -1.639, "structure_is_from": "the Materials Project"}, {"formula": "CoCl2", "space_group": "R-3m", "share_of_atoms": 0.333, "formation_energy_eV_per_atom": -1.06, "structure_is_from": "the Materials Project"}, {"formula": "MnCl2", "space_group": "R-3m", "share_of_atoms": 0.167, "formation_energy_eV_per_atom": -1.635, "structure_is_from": "the Materials Project"}], "energy_above_that_mixture_meV_per_atom": 42}, "structure": {"cell": {"a": 6.194, "b": 6.185, "c": 6.812, "alpha": 91.07, "beta": 91.62, "gamma": 117.1}, "sites": [["K", "1a", 0, 0, 0], ["Co", "1a", 0.3315, 0.6777, 0.4976], ["Mn", "1a", 0.6732, 0.3295, 0.5011], ["Cl", "1a", 0.0057, 0.622, 0.2807], ["Cl", "1a", 0.3719, 0.9932, 0.7179], ["Cl", "1a", 0.3811, 0.3603, 0.3001], ["Cl", "1a", 0.6389, 0.6195, 0.7009], ["Cl", "1a", 0.6432, -0.0007, 0.3094], ["Cl", "1a", 1.0012, 0.3638, 0.6939]], "relaxed_in": "r²SCAN+U+rVV10 (U = 2.3 eV on Co and 1.7 eV on Mn)", "before_relaxation": {"source": "a calculated one from the Alexandria database", "space_group": "P1", "cell": {"a": 6.261, "b": 6.296, "c": 6.99, "alpha": 90.97, "beta": 91.95, "gamma": 117.11}, "sites": [["K", "1a", 0, 0, 0], ["Co", "1a", 0.3336, 0.6865, 0.4979], ["Mn", "1a", 0.6727, 0.3353, 0.4995], ["Cl", "1a", 0.014, 0.6213, 0.2866], ["Cl", "1a", 0.3697, 0.9896, 0.7079], ["Cl", "1a", 0.3932, 0.3774, 0.3], ["Cl", "1a", 0.6234, 0.6115, 0.6966], ["Cl", "1a", 0.6369, 0.0047, 0.3145], ["Cl", "1a", 0.9969, 0.3719, 0.6906]]}}, "notes_on_the_results": {"notes": ["The crystal's structure is within 0.1 Å of space group C2.", "Through its 6 Cl, Co shares edges with 3 Mn. Through its 6 Cl, Mn shares edges with 3 Co. That count leaves out K.", "Occupations of the d shells' natural orbitals, out of 1 for each spin, with U = 2.3 eV on Co and 1.7 eV on Mn: Co, majority 1.00 × 4, 0.99 and minority 0.99 × 2, 0.15, 0.12, 0.04; Mn, majority 1.00 × 3, 0.99, 0.61 and minority 0.24, 0.15, 0.06, 0.05 × 2.", "The electrons with a U may settle in several states, and this is the lowest that a search found in this cell."]}, "run_times": {"relaxation_and_ground_state": ["The learned potential PET-OMat, first guess at the structure, which DFT may not use (9 atoms): 7 s on 4 vCPUs (Intel Xeon).", "r²SCAN+U+rVV10 single point, 27 runs (spin-polarised): from 10 s (18 atoms, 12 k-points, light settings) to 53 s (18 atoms, 60 k-points, light settings) on 16 vCPUs, summing to 12 min.", "r²SCAN+U+rVV10 single point (9 atoms, 48 k-points, spin-polarised): 57 s on 4 vCPUs (Intel Xeon).", "r²SCAN+U+rVV10 search for the lowest filling of the orbitals, 2 runs (spin-polarised, light settings): 63 s (18 atoms, 9 k-points) and 4.4 min (9 atoms, 18 k-points) on 4 vCPUs (Intel Xeon).", "r²SCAN+U+rVV10 relaxation, 4 runs (spin-polarised): from 50 s (9 atoms, 180 k-points, 2 steps) to 2.5 min (18 atoms, 90 k-points, 5 steps) on 16 vCPUs (Intel Xeon), summing to 6.0 min.", "r²SCAN+U+rVV10 single point with band energies, 3 runs (18 atoms, 90 k-points, spin-polarised): from 59 s (bands at 15 k-points) to 2.1 min (bands at 162 k-points) on 16 vCPUs (Intel Xeon), summing to 4.4 min.", "Together these used 6.4 vCPU-hours."]}}